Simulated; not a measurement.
{"formula": "CsAsF4", "space_group": "P2_1", "property": "refractive index and optical absorption", "method": {"name": "r²SCAN by independent particles, moved to HSE06's gap, without excitons, local fields, phonons or spin–orbit coupling", "program": "dft", "known_error": "In our tests on 54 crystals with direct gaps over 1.2 eV, it missed the refractive index measured below the gap by 3% on average, while Abbe numbers were about a quarter too high, and absorption near the edge was often only half the measured."}, "notes": ["The onsets rest on HSE06's gap, which is too narrow in such halides, and leave out excitons, which lower a real edge and so take back part of that error. In our tests on five, that gap lay from 1.5 eV under the measured edge of absorption to 0.3 above it.", "Coordinates of k are in the reciprocal axes of the conventional cell.", "The remaining notes are on the crystal's structure and ground state.", "The gap of a halide in r²SCAN is typically 25 to 35% too narrow, by our tests."], "structure": {"cell": {"a": 6.611, "b": 4.809, "c": 8.495, "beta": 111.87}, "sites": [["Cs", "2a", 0.0985, 0, 0.282], ["As", "2a", 0.4565, 1.0081, 0.8086], ["F", "2a", 0.1544, -0.0049, 0.6623], ["F", "2a", 0.233, 0.4756, 0.0892], ["F", "2a", 0.4529, 0.6437, 0.7804], ["F", "2a", 0.4963, 0.586, 0.3769]], "relaxed_in": "r²SCAN", "starting_structure": "a measured one from the Crystallography Open Database"}, "values": {"refractive_index_at_long_wavelengths": 1.51, "electronic_permittivity": 2.27, "refractive_index_at_589_nm": 1.52, "refractive_index_at_589_nm_by_polarisation": {"at 10° from c": 1.49, "along b": 1.51, "at 32° from a": 1.56}, "birefringence_at_long_wavelengths": 0.061, "birefringence_at_589_nm": 0.064, "abbe_number": 53, "onset_of_direct_absorption_at_1_per_μm_eV": 6.24, "onset_above_band_gap_eV": 0.01, "onset_of_direct_absorption_at_10_per_μm_eV": 6.27, "direct_absorption_at_589_nm_per_μm": 0, "efficiency_of_an_ideal_solar_cell_0.5_μm_thick_by_direct_absorption_percent": 0.0}, "ground_state": {"method": "r²SCAN", "program": "dft", "energy_above_hull_meV_per_atom": 0, "magnetic_order": "none"}, "notes_on_the_results": {"notes": ["Every transition is moved up by 1.00 eV, which makes the least direct gap 6.24 eV, as in HSE06. That is also its band gap, to within 0.02 eV.", "The transition across r²SCAN's least direct gap, at a point near k = (0, 0.4, 0.5), is weak: its Kane energy 2|p|²/m is 1.00 eV, as a mean over polarisations. The first transition at that point whose mean Kane energy is 1 eV or more lies 2.37 eV higher. But absorption is strong just above that gap, so the transition across the least direct gap doesn't describe the edge.", "Some polarisation reaches 1 per μm at 6.24 eV, and at 6.39 eV all of them do, a spread of 0.15 eV. The first polarisation lies along b and the last at 11° from a, 90° apart.", "Up to 13 eV, the mean ε₂, smoothed, has 7 peaks, of which the lowest in energy and the most prominent are 1.3 at 6.4 eV, 2.3 at 8.9 eV, 1.5 at 10.6 eV and 1.9 at 11.7 eV."]}, "run_times": {"this_property": ["HSE06 single point with band energies (12 atoms, 24 k-points, bands at 6 k-points): 18 s on 16 vCPUs (AMD EPYC).", "r²SCAN single point with independent-particle optics, 2 runs (12 atoms, 72 k-points): 22 s (1 k-point for the optics, 29 empty bands) and 6.9 min (48 empty bands) on 4 vCPUs (AMD EPYC).", "Together these used 34 vCPU-minutes."]}}